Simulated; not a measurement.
{"formula": "Zr2InN", "space_group": "P6_3/mmc", "property": "core-level shift in X-ray photoemission", "of": {"line": "In 3d", "reference": "indium, in space group 139"}, "method": {"name": "r²SCAN without spin–orbit coupling, with a core electron lifted to the Fermi level on one atom in a supercell of 72 atoms, and the valence electrons relaxed (ΔSCF). Our own script subtracts the reference crystal's result", "program": "VASP 6.6.1", "known_error": "In our tests on 43 lines of metals it missed the measured shifts by 0.3 eV on average, and Pd's and Pt's in intermetallics were about 0.6 too high."}, "notes": ["A positive shift is a higher binding energy than the reference's. The initial-state part is from the level's depth in the ground state, and the screening part is positive where the hole is screened less well than in the reference. Satellites, vibrations and surfaces are left out.", "The level's depth is from the crystal's own cell, and the screening part from two runs of the supercell with the same settings, with the hole and without. There the hole's atom is a species of its own, and the others may have softer PAW files.", "The reference was calculated at its measured structure."], "structure": {"cell": {"a": 3.29, "c": 14.915}, "sites": [["Zr", "4f", "1/3", "2/3", 0.5839], ["In", "2c", "1/3", "2/3", 0.25], ["N", "2a", 0, 0, 0]], "relaxed_in": "r²SCAN", "starting_structure": "a calculated one from the Materials Project"}, "values": {"binding_energy_from_the_fermi_level_eV": 443.63, "binding_energy_shift_eV": -0.27, "initial_state_part_eV": -0.32, "screening_part_eV": 0.04, "counted_from": "the Fermi level", "reference_counted_from": "the Fermi level"}, "ground_state": {"method": "r²SCAN", "program": "our DFT code", "energy_above_hull_meV_per_atom": 0, "magnetic_order": "none"}, "run_times": {"this_property": ["VASP, r²SCAN ground state with its core levels, 2 runs: 42 s (1 atom, 20×20×20 k-mesh) and 78 s (8 atoms, 900 k-points) on 16 vCPUs.", "VASP, r²SCAN ΔSCF core-level binding energy from a ground state and a core-hole run, 2 runs: 4.8 min (27 atoms, 75 k-points) and 21 min (72 atoms, 48 k-points) on 16 vCPUs (AMD EPYC).", "Together these used 7.4 vCPU-hours.", "Its runs, timed or not, include those on its reference."]}}